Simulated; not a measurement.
{"formula": "Ag3AsO4", "space_group": "P-43n", "property": "spin–orbit splittings at the band edges", "method": {"name": "r²SCAN with spin–orbit coupling", "program": "dft", "known_error": "In our tests on 11 semiconductors with no atom heavier than tellurium, r²SCAN's split-off energies were typically 5% under the measured ones (in Carrier and Wei, arXiv:cond-mat/0403409), while its gaps are usually too narrow, and its spin splittings have had only one test against measurement (Sakano et al., arXiv:1205.3005)."}, "notes": ["The bands, and so the gap, were made self-consistent with spin–orbit coupling, with no atom moved.", "The remaining notes are on the crystal's structure and ground state.", "A real form can lie above another if it is made at high pressure or temperature. DFT can also misrank two forms, as r²SCAN puts rutile above anatase, and hcp Co above bcc.", "r²SCAN puts Cu's and Ag's filled d levels too high, so such a compound's gap is typically 0.8 to 1.5 eV too narrow, and can close."], "caution": "The crystal's structure or ground state is in some doubt; see the notes after the results.", "structure": {"cell": {"a": 6.139}, "sites": [["Ag", "6c", 0.25, 0.5, 0], ["As", "2a", 0, 0, 0], ["O", "8e", 0.1601, 0.1601, 0.1601]], "relaxed_in": "r²SCAN", "starting_structure": "a calculated one from the Materials Project"}, "values": {"r²SCAN_gap_without_the_coupling_eV": 0.09, "r²SCAN_gap_with_the_coupling_eV": 0.07, "valence_top_at": "M", "conduction_bottom_at": "Γ", "valence_spin_splitting_meV": 0, "valence_spin_splitting_coefficient_α_eV_Å": "under 0.05", "conduction_spin_splitting_meV": 0, "conduction_spin_splitting_coefficient_α_eV_Å": "under 0.05"}, "measured": ["Measured: band gap 1.6 eV (powder).", "Measured: band gap 1.55 eV (powder, diffuse reflectance).", "Measured: optical gap 1.55 eV (from a Tauc plot for direct transitions, at an unstated temperature, by diffuse reflectance, on a powder)."], "ground_state": {"method": "r²SCAN", "program": "dft", "energy_above_hull_meV_per_atom": 9, "magnetic_order": "none"}, "notes_on_the_results": {"notes": ["Without the coupling, neither edge is a threefold level that lies clear of the other bands, so no split-off energy is given.", "Spins at the valence edge: the band's two branches lie within 1 meV of each other. Near M they have no splitting that is linear in k, or one with a coefficient under 0.05 eV Å.", "Spins at the conduction edge: the band's two branches lie within 1 meV of each other. Near Γ they have no splitting that is linear in k, or one with a coefficient under 0.05 eV Å.", "The remaining notes are on the crystal's structure and ground state.", "The crystal lies 9 meV per atom above another structure of this formula, one built by analogy with a form of Ag₃VO₄, in space group C2/c."]}, "run_times": {"this_property": ["r²SCAN+SOC single point with band energies (16 atoms, 128 k-points, with a search for the band edges): 3.1 min on 16 vCPUs (AMD EPYC)."]}}